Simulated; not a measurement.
{"formula": "C7H13O8N", "space_group": "P1", "property": "spin–orbit splittings at the band edges", "method": {"name": "r²SCAN with spin–orbit coupling", "program": "dft", "known_error": "In our tests on 11 semiconductors with no atom heavier than tellurium, r²SCAN's split-off energies were typically 5% under the measured ones (in Carrier and Wei, arXiv:cond-mat/0403409), while its gaps are usually too narrow, and its spin splittings have had only one test against measurement (Sakano et al., arXiv:1205.3005)."}, "notes": ["The bands, and so the gap, were made self-consistent with spin–orbit coupling, with no atom moved.", "Coordinates of k are in the reciprocal axes of the conventional cell.", "The remaining notes are on the crystal's structure and ground state.", "The gap in r²SCAN+rVV10 is typically 20 to 30% too narrow, by our tests."], "structure": {"cell": {"a": 4.902, "b": 6.358, "c": 8.197, "alpha": 77.64, "beta": 80.49, "gamma": 80.97}, "sites": [["C", "1a", 0, 0, 0], ["C", "1a", 0.0432, 0.4085, 0.5846], ["C", "1a", 0.5962, 0.5121, 0.134], ["C", "1a", 0.6592, 0.822, 0.6239], ["C", "1a", 0.7455, 0.1586, 0.0455], ["C", "1a", 0.8473, 0.3512, 0.0927], ["C", "1a", 0.929, 0.8098, 0.5068], ["H", "1a", 0.1012, 0.8272, 0.5694], ["H", "1a", 0.1045, 0.2667, 0.5266], ["H", "1a", 0.1667, 0.6074, 0.3605], ["H", "1a", 0.184, 0.2154, 0.1933], ["H", "1a", 0.209, 0.4347, 0.6478], ["H", "1a", 0.264, 0.6781, 0.0421], ["H", "1a", 0.4483, 0.9902, 0.784], ["H", "1a", 0.5853, 0.9091, 0.1912], ["H", "1a", 0.6439, 0.2192, 0.932], ["H", "1a", 0.8302, 0.5783, 0.3876], ["H", "1a", 0.8522, 0.3884, 0.6713], ["H", "1a", 0.9113, 0.9422, 0.3976], ["H", "1a", 0.9712, 0.4318, -0.0208], ["O", "1a", 0.0087, 0.8077, 0.0836], ["O", "1a", 0.1794, 0.0763, 0.8859], ["O", "1a", 0.4473, 0.5727, 0.0116], ["O", "1a", 0.4848, 0.7019, 0.6327], ["O", "1a", 0.5399, 0.5753, 0.2696], ["O", "1a", 0.5521, 0.066, 0.1803], ["O", "1a", 0.6365, 0.9775, 0.7096], ["O", "1a", 1.0005, 0.2889, 0.2297], ["N", "1a", 0.9898, 0.6004, 0.4484]], "relaxed_in": "r²SCAN+rVV10", "starting_structure": "a measured one from the Crystallography Open Database"}, "values": {"r²SCAN_gap_without_the_coupling_eV": 5.12, "r²SCAN_gap_with_the_coupling_eV": 5.12, "valence_top_at": "zone-boundary point k = (0.5, 0, 0)", "conduction_bottom_at": "zone-boundary point k = (0.5, 0, 0)", "valence_spin_splitting_meV": 0, "valence_spin_splitting_coefficient_α_eV_Å": "under 0.05", "conduction_spin_splitting_meV": 0, "conduction_spin_splitting_coefficient_α_eV_Å": "under 0.05"}, "ground_state": {"method": "r²SCAN+rVV10", "program": "dft", "energy_above_hull_meV_per_atom": 149, "magnetic_order": "none"}, "notes_on_the_results": {"notes": ["Without the coupling, neither edge is a threefold level that lies clear of the other bands, so no split-off energy is given.", "Spins at the valence edge: the band's two branches lie within 1 meV of each other. Near the zone-boundary point k = (0.5, 0, 0) they have no splitting that is linear in k, or one with a coefficient under 0.05 eV Å. The fit gives about 0.006, which is too small to be resolved here.", "Spins at the conduction edge: the band's two branches lie within 1 meV of each other. Near the zone-boundary point k = (0.5, 0, 0) they have no splitting that is linear in k, or one with a coefficient under 0.05 eV Å."]}, "run_times": {"this_property": ["r²SCAN single point, 2 runs (29 atoms): 7 s (45 k-points) and 14 s (168 k-points) on 16 vCPUs (AMD EPYC).", "r²SCAN single point with band energies, 3 runs (29 atoms, 45 k-points): from 7 s (bands at 15 k-points) to 15 s (bands at 154 k-points) on 16 vCPUs (AMD EPYC), summing to 33 s.", "r²SCAN+SOC single point with band energies (29 atoms, 45 k-points, with a search for the band edges over many further k-points): 42 s on 16 vCPUs (AMD EPYC).", "Together these used 26 vCPU-minutes."]}}